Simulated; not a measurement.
{"formula": "SmYGeI2", "space_group": "P3m1", "property": "effective masses", "method": {"name": "r²SCAN+rVV10 without spin–orbit coupling or phonons, as the bare bands' conductivity masses, averaged over each edge's carriers at 300 K", "program": "Our DFT code and BoltzTraP2 26.3.1", "known_error": "We have no test with 4f electrons in the core, and in our tests on two lead chalcogenides, of whose gaps spin–orbit coupling takes much, masses without it were about four times the measured ones or more."}, "notes": ["A carrier's mass is the harmonic mean over directions.", "The distance to the next band is the least at one k-point, among the states within 0.1 eV of the edge.", "Spin–orbit coupling on its heavy atoms can change the masses markedly.", "Real 4f levels, which are left out, can lie within the gap, and then take the place of a band edge.", "Spin–orbit coupling splits a degenerate valence top, and can make the holes' density-of-states mass lighter.", "The remaining notes are on the crystal's structure and ground state.", "Sm is calculated as trivalent, with its 4f electrons held in the core, so their moment and levels are left out. Its PAW file is pslibrary's, regenerated with an added f projector that was set by agreement with VASP.", "Sm's empty 4f level may really lie below the conduction band, and narrow the gap. Sm is really divalent in salts such as its diiodide, but is held trivalent here. So this crystal may really lie above a mixture that holds Sm²⁺.", "With spin–orbit coupling a gap in r²SCAN+rVV10 is usually too narrow, so it needn't be nearer the real one than the gap without.", "The ground state's values with spin–orbit coupling are our DFT code's without it, plus the changes that VASP finds in r²SCAN, since our DFT code can't add it with our PAW files that hold 4f electrons in the core."], "caution": "Some of these results are doubtful; see the notes after them.", "values": {"electron_mass_mₑ": 0.33, "electron_masses_by_direction_mₑ": {"in the ab plane": 0.24, "along c": 1.3}, "electron_density_of_states_mass_mₑ": 1.1, "effective_density_of_conduction_states_at_300_K_per_cm3": 3e+19, "conduction_bottom_at": "M", "distance_to_the_next_conduction_band_eV": 2.47, "hole_mass_mₑ": 0.98, "hole_masses_by_direction_mₑ": {"in the ab plane": 0.68, "along c": 8.8}, "hole_density_of_states_mass_mₑ": 2.0, "effective_density_of_valence_states_at_300_K_per_cm3": 6.9e+19, "valence_top_at": "Γ", "distance_to_the_next_valence_band_eV": 0.0}, "structure": {"cell": {"a": 4.252, "c": 10.648}, "sites": [["Sm", "1a", 0, 0, 0], ["Y", "1b", "1/3", "2/3", 0.2962], ["Ge", "1c", "2/3", "1/3", 0.1506], ["I", "1a", 0, 0, 0.4821], ["I", "1b", "1/3", "2/3", 0.8077]], "relaxed_in": "r²SCAN+rVV10", "starting_structure": "a calculated one from the Open Quantum Materials Database"}, "ground_state": {"method": "r²SCAN+rVV10", "program": "our DFT code", "energy_above_hull_meV_per_atom": 3, "magnetic_order_without_4f_moments": "none"}, "notes_on_the_results": {"notes": ["Two bands meet at the valence top, to within 5 meV.", "Spin–orbit coupling, which is left out, may take much of so narrow a gap or invert it, which would make these masses false.", "The remaining notes are on the crystal's structure and ground state.", "The ground state's band edges weren't searched for again with spin–orbit coupling, so its gap with that may be too wide.", "In r²SCAN+rVV10, a gap as narrow as this crystal's is often half the real one, or less."]}, "run_times": {"this_property": ["Our DFT code, r²SCAN+rVV10 single point with band energies (5 atoms, 144 k-points, bands at 50 k-points): 21 s on 4 vCPUs (Intel Xeon).", "Our DFT code, r²SCAN+rVV10 single point with band energies, 5 runs (5 atoms, 144 k-points): from 6 s (bands at 254 k-points) to 15 s (bands at 320 k-points) on 16 vCPUs, summing to 52 s.", "BoltzTraP2, band interpolation and Boltzmann transport (5 atoms, 3 bands, 697 irreducible k-points): 35 s on 4 vCPUs (AMD EPYC).", "Together these used 18 vCPU-minutes."]}}